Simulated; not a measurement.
{"material": "amorphous Si₄₅Y₃₅B₂₀ oxide", "nominal_atomic_percent": {"B": 7.34, "O": 63.3, "Si": 16.51, "Y": 12.84}, "how_its_cells_were_made": "The learned potential PET-MAD-S 1.6 cooled 6 melts of about 99 atoms (starting temperature 4100 to 4400 K) at 110 to 120 K/ps, with its pressure corrected to DFT's, to 45% of their starting temperature, and then to 300 K in a few ps. VASP, in r²SCAN+rVV10 without spin, then relaxed each glass's atoms and volume at 0 K. Springs kept the hot anions from pairing. So fast a quench leaves more disorder than a real glass has, and the composition may really crystallise or unmix.", "cell": "Number 6 of 6. One cell's values scatter about the glass's.", "atoms_in_the_cell": {"B": 8, "O": 62, "Si": 16, "Y": 12}, "structure": {"method": "A learned potential's quench, last relaxed in r²SCAN+rVV10 by our DFT code.", "cubic_cell_side_angstrom": 10.944, "positions_angstrom": {"B": [[1.39, 0.34, 6.62], [9.68, 6.95, 6.98], [7.26, 1.38, 10.09], [7.7, 6.92, 2.5], [0.39, 5.31, 6.42], [3.87, 10.88, 9.31], [8.63, 7.7, 0.3], [2.71, 9.28, 6.26]], "O": [[2.76, 7.9, 9.35], [3.29, 8.21, 6.89], [1.98, 8.69, 0.72], [3.14, 7.73, 2.81], [7.58, 0.72, 2.41], [5.66, 9.84, 1.62], [1.26, 2.72, 5.03], [7.49, 7.63, 1.29], [8.47, 4.06, 8.53], [8.25, 0.29, 4.83], [6.61, 6.93, 3.44], [7.57, 8.48, 5.47], [3.18, 3.33, 6.87], [8.56, 1.59, 9.74], [5.29, 1.54, 1.51], [4.4, 4.82, 4.58], [7.03, 2.61, 4.2], [1.34, 1.54, 7.35], [4.88, 4.35, 2.12], [8.88, 6.31, 10.77], [2.65, 10.53, 9.96], [3.78, 1.2, 8.8], [9.78, 2.05, 5.74], [5.34, 7.3, 8.62], [2.21, 6.03, 0.86], [2.35, 4.95, 3.17], [6.76, 5.91, 5.83], [3.32, 5.9, 7.67], [3.08, 2.32, 0.74], [10.84, 8.97, 3.25], [2.69, 9.26, 4.93], [10.02, 5.7, 6.56], [8.9, 7.32, 3.24], [5.66, 0.26, 4.24], [6.53, 5.12, 10.57], [5.29, 4.16, 8.04], [0.7, 4.16, 7.19], [10.73, 2.88, 9.87], [4.42, 7.42, 0.53], [6.24, 2.2, 9.76], [5.02, 7.88, 5.05], [1.29, 5.91, 5.66], [9.35, 10.65, 7.01], [10.78, 1.27, 3.23], [7.81, 5.36, 2.09], [3.14, 3.87, 9.48], [2.19, 10.29, 7.07], [10.37, 8.09, 6.64], [3.52, 2.52, 3.35], [0.51, 3.97, 1.56], [3.15, 0.12, 2.44], [7.04, 0.26, 10.87], [4.93, 10.09, 9.28], [7.38, 1.54, 7.01], [0.68, 0.22, 5.45], [8.66, 7.13, 7.87], [0.6, 0.82, 0.6], [0.3, 6.44, 2.56], [8.66, 3.69, 0.23], [8.14, 8.55, 10.18], [9.86, 8.19, 0.93], [0.43, 9.24, 9.49]], "Si": [[7.93, 5.17, 0.45], [8.67, 0.97, 6.3], [1.89, 9.07, 10.04], [3.67, 4.39, 8.06], [10.25, 7.7, 2.41], [7.04, 1.03, 3.96], [1.61, 3.0, 6.58], [1.27, 5.29, 1.96], [0.08, 1.62, 4.77], [3.78, 7.39, 8.22], [6.54, 7.35, 5.07], [3.02, 7.41, 1.22], [9.16, 3.16, 9.61], [6.37, 0.3, 1.4], [3.75, 4.13, 3.27], [3.71, 1.58, 2.03]], "Y": [[1.78, 1.88, 9.94], [3.05, 6.75, 4.85], [1.11, 10.42, 2.14], [5.95, 8.6, 10.6], [4.88, 3.67, 10.93], [7.06, 5.67, 8.19], [5.47, 2.0, 7.68], [4.52, 9.48, 3.56], [6.53, 4.65, 3.89], [9.49, 9.1, 8.59], [10.22, 2.33, 1.29], [9.46, 9.23, 5.03]]}}, "density": {"method": "The volume that VASP's r²SCAN+rVV10 gave after the learned potential's quench.", "known_error": "It was 4% from the measured density (root mean square) in 45 oxide glasses and dense films.", "g_per_cm3": 3.29}, "thermal_conductivity": {"method": "Calculated by the harmonic theory of Allen and Feldman, in r²SCAN+rVV10 without spin, by our plane-wave PAW DFT code. That relaxed the cell's atoms again at its volume, to 0.003 eV/Å, and found its force constants by perturbation theory, at 500 eV and Γ. They were interpolated to 4×4×4 wavevectors, with the long-ranged forces of the Born charges. A mode's diffusivity sums its couplings to the others by the heat flux, and we gave that sum's delta function a Gaussian's standard deviation of 1.4 meV, which is four spacings of the lower half of the modes. The modes have Bose–Einstein statistics, and the structure is frozen at every temperature. Anharmonicity, the long free paths of sound waves, any electrons' heat and a film's interfaces are left out.", "known_error": "It usually reads low, and it failed its check on films. For about 55 bulk oxide glasses at room temperature, it gave a median 0.8 of the measured value, and 0.65 to 1.1 for eight in ten. About a quarter of those were measured as diffusivities, which we multiplied by our own heat capacities. For 19 oxide and nitride films the median was 0.8 too, but that range was 0.5 to 1.6, and it predicted the changes between one laboratory's films no better than assuming none. In–Zn and In–Ga–Zn oxides read 0.45 to 0.75, and no oxide of Hf or Zr could be checked. Other temperatures are nearly unchecked, and the cold values can be much lower still, as Si₃N₄'s was at 100 K.", "at_300_k_w_per_m_k": 0.631, "along_x_y_and_z_at_300_k_w_per_m_k": [0.641, 0.679, 0.573], "by_temperature_w_per_m_k": {"100 K": 0.361, "150 K": 0.47, "200 K": 0.541, "250 K": 0.593, "300 K": 0.631, "400 K": 0.685, "500 K": 0.719, "600 K": 0.741}}, "dielectric_response": {"method": "Perturbation theory in r²SCAN+rVV10 by our DFT code, on a shifted 2×2×2 mesh, with the ions' part from the harmonic modes at Γ. One soft mode can dominate that part in a cell.", "known_error": "These weren't themselves checked against measurements. In 356 oxide cells both constants were a median 2% above those of a method in VASP, whose static constant erred by about 25% against measured oxides. That one was 1.6 to 1.8 times too high for five of nine films with much La or Zr, and only 0.4 to 0.6 of the four highest measured constants, those of Nb₂O₅, SrTa₂O₆, LaLuO₃ and a bismuth borate.", "electronic_dielectric_constant": 2.75, "static_dielectric_constant": 8.18, "mean_born_charges_e": {"B": 2.25, "O": -1.82, "Si": 3.2, "Y": 3.65}}, "run_times": ["r²SCAN+rVV10 relaxation, perturbation theory with a field and Allen–Feldman sums in our DFT code (98 atoms): 393 s on 16 vCPUs (AMD EPYC)."]}